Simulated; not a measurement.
{"material": "Fm-3m Pd(110) on I4/mcm Co₂B(101)", "family": "joints between two conductors", "design": {"substrate": "Co2B", "film": "Pd", "fit": 1}, "method": "One abrupt interface between two stoichiometric slabs in vacuum, at 0 K, with the film strained to the substrate. Each crystal was relaxed beforehand in r²SCAN+rVV10 in VASP. The learned potential PET-MAD ranked its faces and endings, and with D3 chose the arrangement, and but for a ferromagnet set the film's thinning and inner displacements and each slab's far face, which DFT holds as they are. r²SCAN+rVV10 in our DFT code (PAW, 480 eV, dipole correction) relaxed up to 6 Å on each side of the interface, and the same atoms of each slab alone, for up to three pairs of endings. The values are those of the pair with the highest work of separation less what its two cuts cost in the potential.", "check_against_measurements": {"summary": "The works were compared with published values for 30 pairs. The 6 pairs of solid elements, whose values rest on estimated surface energies, were 0.27 J/m² off (root mean square), but the 24 of a metal on a carbide, nitride or boride, mostly measured as liquid drops and then raised by 28% (the median by which the solid metals' calculated surface energies exceed their liquids' measured surface tensions), were 1.3 J/m² too high on average, and their differences hardly beat predicting none (1.15 against 1.26 J/m²). The work functions of 41 faces, nearly all of elements, were 0.31 eV off, and 0.11 eV too low on average. Works between other compounds, and the distance, are unchecked. About a fifth of the library was added after this comparison: most of its magnets, ordered alloys and semimetals, every crystal of over 24 atoms, and those with Pr, Nd or a noble gas.", "properties": {"work of separation": {"bar": "missed, with an error in a change of 1.18 J/m², against a bar of 0.45 and 1.44 for predicting no change", "least_change_taken_as_resolved": "1.45 J/m²"}, "contact potential": {"bar": "missed, with an error in a change of 0.41 eV, against a bar of 0.30 and 0.82 for predicting no change", "least_change_taken_as_resolved": "0.45 eV"}}}, "warnings": ["Nothing tests whether the two crystals would react, or whether this interface could be grown. Other faces, endings or oxygen contents can give very different values."], "caution": "Some of these results are doubtful; see the notes after them.", "substrate": {"formula": "Co2B", "space_group": "I4/mcm", "lattice_lengths_A": [4.914, 4.914, 4.244], "face": "(101)", "cells_in_the_ending": 1, "outer_planes_before_relaxing": "CoB, Co at 0.5 Å, CoB at 1.7 Å, Co at 2.1 Å", "bare_work_function_eV": 4.51}, "film": {"formula": "Pd", "space_group": "Fm-3m", "lattice_lengths_A": [3.897, 3.897, 3.897], "face": "(110)", "cells_in_the_ending": 1, "outer_planes_before_relaxing": "Pd, Pd at 1.4 Å, Pd at 2.8 Å", "bare_work_function_eV": 4.89}, "fit": "3 cells of Pd(110) on 2 of Co₂B(101), with [1-1-2] along [010], in 31.9 Å² and 69 atoms; the film is strained by +2.9% and −3.8% in the plane and +0.9% along its normal", "values": {"work_of_separation_J_per_m2": 4.47, "shortest_distance_across_A": 2.11, "contact_potential_eV": 0.38}, "standard_errors": {}, "definitions": {"work_of_separation_J_per_m2": "The energy to part the interface into two relaxed slabs, with the film still strained.", "shortest_distance_across_A": "The shortest distance between an atom of the substrate and one of the film.", "contact_potential_eV": "The film's work function less the substrate's, on the bare faces that join."}, "search": ["the learned potential PET-MAD, with D3's dispersion, relaxed 32 placings, and has a work of separation of 4.28 J/m² for this one", "Co₂B ends, before relaxing and in one cell of its face, in CoB, Co at 0.5 Å, CoB at 1.7 Å, Co at 2.1 Å", "the potential has no spin, and was given Ni in place of Co", "in the search, ferromagnetic Co₂B kept its bulk's structure throughout"], "other_endings": [], "bonding": "shortest distance across 2.11 Å (Pd–B, the film's atom first); contacts within 1.17 times their covalent radii and 0.7 Å of both atoms' shortest: Pd–B 6.3 per nm² at 2.11–2.12 Å, Pd–Co 34.5 per nm² at 2.41–3.07 Å", "structure": {"cell_A": [[-2.965, 3.918, 0.0], [-5.177, -3.918, 0.0], [0.0, 0.0, 35.84]], "symbols": "Co B Co Co B Co Co B Co Co B Co Co B Co Co B Co Co B Co Co B Co Co B Co Co B Co Co B Co Co B Co Co B Co Co B Co Pd Pd Pd Pd Pd Pd Pd Pd Pd Pd Pd Pd Pd Pd Pd Pd Pd Pd Pd Pd Pd Pd Pd Pd Pd Pd Pd", "substrate_atoms": 42, "positions_from_the_learned_potential_A": [[-7.17, -0.3, 6.62], [-2.06, 1.52, 6.88], [-5.2, -1.89, 7.14], [-1.13, 0.18, 8.22], [-3.17, 0.68, 8.48], [-2.13, 2.51, 8.74], [-5.31, -1.97, 9.83], [-4.27, -0.15, 10.09], [-2.24, 0.35, 10.35], [-2.24, 2.43, 11.43], [-5.38, -0.99, 11.69], [-5.45, -3.08, 11.96], [-2.34, 0.27, 13.04], [-6.48, -1.83, 13.3], [-4.45, -1.32, 13.56], [-5.55, -3.17, 14.64], [-2.41, 1.26, 14.91], [-6.55, -0.84, 15.17], [-4.55, -1.4, 16.25], [-3.52, 0.42, 16.51], [-1.48, 0.92, 16.77], [-3.1, -0.3, 6.62], [-3.17, -2.4, 6.88], [-4.1, 2.02, 7.14], [-5.2, 0.18, 8.22], [-4.27, -3.23, 8.48], [-3.24, -1.41, 8.74], [-4.2, 1.94, 9.83], [-0.2, -0.15, 10.09], [-6.31, 0.35, 10.35], [-3.34, -1.49, 11.43], [-1.31, -0.99, 11.69], [-4.34, 0.83, 11.96], [-6.41, 0.27, 13.04], [-2.41, -1.83, 13.3], [-3.34, 2.59, 13.56], [-4.45, 0.75, 14.64], [-3.52, -2.66, 14.91], [-2.48, -0.84, 15.17], [-3.45, 2.51, 16.25], [-7.59, 0.42, 16.51], [-5.55, 0.92, 16.77], [-5.35, -0.76, 29.22], [-3.87, -2.72, 27.94], [-5.35, -0.76, 26.52], [-3.87, -2.72, 25.14], [-5.36, -0.76, 23.78], [-3.87, -2.71, 22.41], [-5.35, -0.75, 21.06], [-3.82, -2.67, 19.68], [-5.39, -0.89, 18.43], [-2.89, 3.16, 29.22], [-1.4, 1.2, 27.94], [-2.89, 3.16, 26.52], [-1.41, 1.2, 25.14], [-2.89, 3.16, 23.78], [-1.41, 1.19, 22.4], [-2.89, 3.15, 21.02], [-1.46, 1.15, 19.63], [-2.81, 3.33, 18.35], [-2.63, -0.76, 29.22], [-4.12, 1.2, 27.94], [-2.64, -0.76, 26.52], [-4.13, 1.2, 25.14], [-2.64, -0.76, 23.78], [-4.12, 1.21, 22.37], [-2.64, -0.75, 20.99], [-4.12, 1.23, 19.48], [-2.69, -0.79, 18.07]], "relaxed_positions_A": [[-7.17, -0.3, 6.62], [-2.06, 1.52, 6.88], [-5.2, -1.89, 7.14], [-1.13, 0.18, 8.22], [-3.17, 0.68, 8.48], [-2.13, 2.51, 8.74], [-5.31, -1.97, 9.83], [-4.27, -0.15, 10.09], [-2.24, 0.35, 10.35], [-2.24, 2.43, 11.43], [-5.38, -0.99, 11.69], [-5.45, -3.08, 11.96], [-2.34, 0.28, 13.04], [-6.48, -1.81, 13.29], [-4.44, -1.32, 13.55], [-5.58, -3.14, 14.66], [-2.41, 1.27, 14.96], [-6.54, -0.81, 15.17], [-4.49, -1.32, 16.18], [-3.39, 0.51, 16.45], [-1.31, 1.32, 16.92], [-3.1, -0.3, 6.62], [-3.17, -2.4, 6.88], [-4.1, 2.02, 7.14], [-5.2, 0.18, 8.22], [-4.27, -3.23, 8.48], [-3.24, -1.41, 8.74], [-4.2, 1.94, 9.83], [-0.2, -0.15, 10.09], [-6.31, 0.35, 10.35], [-3.34, -1.49, 11.43], [-1.31, -0.99, 11.69], [-4.34, 0.83, 11.96], [-6.42, 0.28, 13.03], [-2.41, -1.82, 13.3], [-3.34, 2.61, 13.57], [-4.44, 0.74, 14.64], [-3.51, -2.66, 14.91], [-2.45, -0.81, 15.15], [-3.46, 2.51, 16.2], [-7.52, 0.52, 16.42], [-5.55, 1.02, 16.78], [-5.12, -0.63, 29.23], [-3.64, -2.58, 27.94], [-5.12, -0.62, 26.52], [-3.64, -2.58, 25.14], [-5.13, -0.62, 23.78], [-3.64, -2.58, 22.4], [-5.12, -0.62, 21.05], [-3.6, -2.56, 19.66], [-5.16, -0.73, 18.43], [-2.66, 3.29, 29.23], [-1.17, 1.33, 27.94], [-2.66, 3.29, 26.52], [-1.18, 1.34, 25.14], [-2.66, 3.29, 23.78], [-1.18, 1.32, 22.4], [-2.66, 3.28, 20.99], [-1.23, 1.29, 19.62], [-2.63, 3.45, 18.25], [-2.4, -0.63, 29.23], [-3.89, 1.33, 27.94], [-2.41, -0.62, 26.52], [-3.89, 1.34, 25.14], [-2.41, -0.62, 23.78], [-3.89, 1.35, 22.36], [-2.41, -0.61, 20.98], [-3.91, 1.37, 19.48], [-2.5, -0.64, 17.99]], "largest_force_eV_per_A": 0.052}, "notes_on_the_results": {"warnings": ["The joined cell's moment differs from its parts' by more than an interface usually changes it, so the work includes a change of magnetic state."]}, "run_times": ["structure search with the learned potential PET-MAD and D3 (69 atoms): 95 s on 16 vCPUs (AMD EPYC).", "r²SCAN+rVV10 relaxation of a slab in our DFT code, 3 runs (27 to 69 atoms): 27 to 3,368 s each on 16 vCPUs (AMD EPYC).", "r²SCAN+rVV10 single point of a slab in our DFT code, 3 runs (27 to 69 atoms): 69 to 937 s each on 16 vCPUs (AMD EPYC, Intel Xeon)."]}